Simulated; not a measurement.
{"material": "amorphous Al₅₀Ca₃₄B₁₆ oxynitride with 38% N", "nominal_atomic_percent": {"Al": 23.61, "B": 7.56, "Ca": 16.06, "N": 20.06, "O": 32.72}, "how_its_cells_were_made": "The learned potential PET-MAD-S 1.6 cooled 6 melts of about 100 atoms (starting temperature 3600 to 3900 K) at 99 to 110 K/ps, with its pressure corrected to DFT's, to 45% of their starting temperature, and then to 300 K in a few ps. VASP, in r²SCAN+rVV10 without spin, then relaxed each glass's atoms and volume at 0 K. Springs kept the hot anions from pairing. So fast a quench leaves more disorder than a real glass has, and the composition may really crystallise or unmix.", "caution": "Some of these results are doubtful; see the notes after them.", "cell": "Number 4 of 6. One cell's values scatter about the glass's.", "atoms_in_the_cell": {"Al": 23, "B": 7, "Ca": 16, "N": 20, "O": 31}, "structure": {"method": "A learned potential's quench, last relaxed in r²SCAN+rVV10 by our DFT code.", "cubic_cell_side_angstrom": 10.772, "positions_angstrom": {"Al": [[1.66, 8.8, 2.05], [1.98, 2.63, 5.79], [4.26, 4.14, 0.11], [6.17, 6.45, 0.44], [8.87, 2.75, 9.73], [4.24, 10.77, 1.89], [6.98, 3.48, 1.27], [8.83, 5.66, 10.56], [7.34, 7.63, 8.32], [8.15, 3.59, 4.15], [10.2, 5.66, 8.43], [9.28, 10.19, 6.07], [1.64, 0.53, 0.32], [7.48, 2.03, 6.99], [9.87, 10.16, 3.57], [2.72, 0.34, 7.84], [9.72, 1.72, 1.61], [4.47, 2.96, 7.54], [6.15, 9.14, 10.64], [5.77, 5.86, 5.83], [7.09, 8.4, 5.12], [1.11, 8.01, 7.28], [10.54, 4.15, 3.67]], "B": [[5.23, 10.42, 4.21], [7.56, 10.25, 8.16], [9.94, 2.09, 4.77], [7.83, 5.83, 4.16], [9.87, 3.65, 6.2], [3.35, 6.49, 1.1], [4.79, 7.66, 9.25]], "Ca": [[2.51, 5.48, 4.58], [2.28, 2.85, 2.07], [1.61, 9.89, 5.19], [2.28, 8.4, 9.82], [5.55, 1.55, 10.01], [6.64, 4.83, 8.58], [10.26, 10.36, 9.09], [4.94, 7.73, 2.99], [0.98, 2.76, 9.43], [8.71, 8.05, 2.13], [4.11, 8.12, 6.39], [7.14, 0.82, 2.33], [2.86, 5.26, 8.42], [0.73, 5.49, 0.71], [10.26, 7.43, 4.97], [5.12, 2.86, 4.39]], "N": [[8.59, 9.29, 4.61], [5.0, 0.71, 3.45], [7.25, 5.05, 0.4], [2.28, 7.2, 1.29], [9.62, 2.56, 3.35], [0.93, 6.72, 8.58], [7.39, 9.43, 9.2], [0.41, 8.93, 3.37], [8.75, 2.74, 5.77], [8.18, 2.22, 0.62], [6.04, 7.04, 9.48], [9.93, 4.38, 9.81], [0.58, 1.86, 0.88], [10.49, 9.14, 6.89], [9.11, 5.31, 3.91], [4.52, 5.82, 1.0], [5.48, 9.25, 4.79], [0.23, 3.19, 5.37], [6.7, 7.34, 6.61], [7.92, 0.2, 7.1]], "O": [[9.19, 10.77, 2.09], [6.94, 4.93, 4.84], [4.73, 3.74, 9.22], [1.14, 4.77, 2.86], [9.69, 6.77, 0.78], [3.32, 9.39, 2.51], [5.83, 2.35, 6.44], [7.43, 2.73, 8.62], [7.28, 7.06, 3.81], [2.68, 3.39, 7.23], [1.76, 7.35, 5.74], [5.73, 10.57, 0.84], [4.49, 6.45, 4.76], [2.93, 3.18, 4.4], [4.98, 4.76, 6.92], [1.17, 9.63, 0.56], [2.51, 4.15, 10.74], [5.25, 3.01, 1.0], [6.91, 3.08, 3.03], [10.19, 0.64, 4.93], [8.61, 6.49, 8.85], [9.84, 4.77, 6.94], [3.82, 7.19, 8.45], [4.53, 8.85, 9.95], [4.17, 1.26, 8.23], [6.55, 8.02, 1.21], [1.69, 0.46, 9.28], [2.5, 9.34, 7.48], [9.92, 1.65, 8.86], [2.14, 0.96, 6.27], [3.22, 0.99, 0.93]]}}, "density": {"method": "The volume that VASP's r²SCAN+rVV10 gave after the learned potential's quench.", "known_error": "It was 4% from the measured density (root mean square) in 45 oxide glasses and dense films.", "g_per_cm3": 2.81}, "thermal_conductivity": {"method": "Calculated by the harmonic theory of Allen and Feldman, in r²SCAN+rVV10 without spin, by our plane-wave PAW DFT code. That relaxed the cell's atoms again at its volume, to 0.003 eV/Å, and found its force constants by perturbation theory, at 500 eV and Γ. They were interpolated to 4×4×4 wavevectors, with the long-ranged forces of the Born charges. A mode's diffusivity sums its couplings to the others by the heat flux, and we gave that sum's delta function a Gaussian's standard deviation of 1.4 meV, which is four spacings of the lower half of the modes. The modes have Bose–Einstein statistics, and the structure is frozen at every temperature. Anharmonicity, the long free paths of sound waves, any electrons' heat and a film's interfaces are left out.", "known_error": "It usually reads low, and it failed its check on films. For about 55 bulk oxide glasses at room temperature, it gave a median 0.8 of the measured value, and 0.65 to 1.1 for eight in ten. About a quarter of those were measured as diffusivities, which we multiplied by our own heat capacities. For 19 oxide and nitride films the median was 0.8 too, but that range was 0.5 to 1.6, and it predicted the changes between one laboratory's films no better than assuming none. In–Zn and In–Ga–Zn oxides read 0.45 to 0.75, and no oxide of Hf or Zr could be checked. Other temperatures are nearly unchecked, and the cold values can be much lower still, as Si₃N₄'s was at 100 K.", "at_300_k_w_per_m_k": 0.974, "along_x_y_and_z_at_300_k_w_per_m_k": [1.05, 0.975, 0.902], "by_temperature_w_per_m_k": {"100 K": 0.458, "150 K": 0.664, "200 K": 0.807, "250 K": 0.905, "300 K": 0.974, "400 K": 1.06, "500 K": 1.11, "600 K": 1.14}}, "dielectric_response": {"method": "Perturbation theory in r²SCAN+rVV10 by our DFT code, on a shifted 2×2×2 mesh, with the ions' part from the harmonic modes at Γ. One soft mode can dominate that part in a cell.", "known_error": "These weren't themselves checked against measurements. In 356 oxide cells both constants were a median 2% above those of a method in VASP, whose static constant erred by about 25% against measured oxides. That one was 1.6 to 1.8 times too high for five of nine films with much La or Zr, and only 0.4 to 0.6 of the four highest measured constants, those of Nb₂O₅, SrTa₂O₆, LaLuO₃ and a bismuth borate.", "electronic_dielectric_constant": 3.34, "static_dielectric_constant": 10.1, "mean_born_charges_e": {"Al": 2.52, "B": 1.69, "Ca": 2.34, "N": -2.24, "O": -2.02}}, "notes_on_the_results": {"caution": ["In this cell, as last relaxed in r²SCAN+rVV10 by our DFT code, boron has only two neighbours within 2 Å at 3 of 7 sites. The learned potential's fast quench often leaves such atoms, which a real glass needn't have. In r²SCAN+rVV10, cells with them typically have a harmonic mode at 1,800 to 2,100 cm⁻¹, which cells without them lack."]}, "run_times": ["r²SCAN+rVV10 relaxation, perturbation theory with a field and Allen–Feldman sums in our DFT code (97 atoms): 397 s on 16 vCPUs (AMD EPYC)."]}